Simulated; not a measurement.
{"material": "amorphous Hf₅₇Si₃₅Sr₈ oxide", "nominal_atomic_percent": {"Hf": 19.52, "O": 65.75, "Si": 11.99, "Sr": 2.74}, "how_its_cells_were_made": "The learned potential PET-MAD-S 1.6 cooled 6 melts of about 100 atoms (starting temperature 4200 to 4500 K) at 93 to 98 K/ps, with its pressure corrected to DFT's, to 45% of their starting temperature, and then to 300 K in a few ps. VASP, in r²SCAN+rVV10 without spin, then relaxed each glass's atoms and volume at 0 K. Springs kept the hot anions from pairing. So fast a quench leaves more disorder than a real glass has, and the composition may really crystallise or unmix.", "cell": "Number 6 of 6. One cell's values scatter about the glass's.", "atoms_in_the_cell": {"Hf": 19, "O": 65, "Si": 12, "Sr": 3}, "structure": {"method": "A learned potential's quench, last relaxed in r²SCAN+rVV10 by our DFT code.", "cubic_cell_side_angstrom": 11.15, "positions_angstrom": {"Hf": [[6.6, 9.38, 1.57], [4.86, 4.09, 0.02], [0.16, 5.36, 5.1], [0.94, 2.5, 6.94], [6.46, 2.29, 8.63], [3.52, 3.86, 8.41], [6.65, 5.71, 9.02], [8.96, 7.08, 0.81], [9.81, 1.27, 9.81], [9.48, 0.27, 6.8], [8.46, 7.97, 3.86], [7.94, 3.96, 3.35], [8.46, 3.87, 11.13], [6.98, 1.67, 5.49], [9.91, 5.1, 8.42], [6.56, 5.53, 5.94], [1.01, 4.35, 10.51], [3.65, 1.23, 5.84], [5.05, 1.32, 2.65]], "O": [[2.04, 5.7, 5.5], [7.68, 7.04, 5.38], [10.52, 9.73, 6.63], [5.48, 0.18, 4.6], [8.03, 1.82, 7.36], [4.55, 5.68, 5.53], [10.05, 3.51, 9.75], [1.47, 9.09, 5.05], [10.82, 7.16, 5.82], [8.15, 5.46, 7.56], [3.89, 2.17, 4.12], [7.07, 4.55, 1.42], [5.45, 1.81, 6.77], [10.84, 4.33, 6.86], [7.44, 3.78, 5.35], [10.81, 1.33, 8.12], [4.63, 2.68, 9.61], [10.15, 5.24, 0.85], [5.25, 6.01, 10.32], [1.56, 3.24, 8.83], [2.15, 9.36, 0.73], [8.86, 6.3, 2.9], [8.14, 0.08, 5.4], [0.25, 5.85, 9.4], [9.85, 3.81, 4.09], [6.71, 3.9, 10.09], [10.45, 0.79, 0.51], [10.36, 1.68, 5.61], [10.87, 7.55, 1.44], [9.15, 2.85, 1.63], [2.99, 2.99, 6.73], [4.2, 10.67, 10.68], [3.23, 7.85, 6.53], [8.57, 8.87, 1.9], [4.64, 2.86, 1.52], [4.1, 9.04, 4.36], [3.53, 10.43, 6.39], [4.67, 8.87, 1.24], [5.06, 9.09, 8.74], [8.06, 1.99, 10.23], [0.61, 3.0, 0.84], [10.19, 8.98, 4.13], [8.42, 5.79, 10.23], [7.6, 8.69, 8.25], [1.69, 0.97, 6.05], [3.57, 0.08, 2.07], [6.05, 0.39, 8.94], [5.75, 4.3, 7.78], [1.02, 3.32, 4.81], [4.59, 5.57, 1.68], [6.61, 9.06, 3.65], [0.6, 5.65, 3.18], [6.37, 0.11, 1.74], [10.99, 1.57, 3.0], [5.88, 6.93, 7.51], [6.9, 2.26, 3.45], [6.84, 9.73, 10.53], [9.11, 8.45, 10.45], [1.57, 5.73, 0.82], [3.2, 5.74, 7.92], [3.05, 4.53, 10.42], [6.82, 7.12, 1.39], [6.4, 5.41, 3.62], [9.0, 10.73, 9.02], [6.06, 9.29, 6.21]], "Si": [[5.43, 10.33, 9.73], [10.61, 2.1, 1.5], [11.08, 8.74, 5.49], [3.56, 10.06, 0.96], [5.55, 9.7, 4.73], [6.1, 8.52, 7.6], [10.84, 2.52, 4.33], [3.29, 6.25, 6.39], [0.24, 6.03, 1.67], [8.21, 9.4, 9.57], [6.13, 5.82, 2.06], [3.01, 9.15, 5.61]], "Sr": [[3.21, 4.42, 3.55], [3.22, 7.2, 10.91], [0.11, 9.84, 1.96]]}}, "density": {"method": "The volume that VASP's r²SCAN+rVV10 gave after the learned potential's quench.", "known_error": "It was 4% from the measured density (root mean square) in 45 oxide glasses and dense films.", "g_per_cm3": 6.03}, "thermal_conductivity": {"method": "Calculated by the harmonic theory of Allen and Feldman, in r²SCAN+rVV10 without spin, by our plane-wave PAW DFT code. That relaxed the cell's atoms again at its volume, to 0.003 eV/Å, and found its force constants by perturbation theory, at 500 eV and Γ. They were interpolated to 4×4×4 wavevectors, with the long-ranged forces of the Born charges. A mode's diffusivity sums its couplings to the others by the heat flux, and we gave that sum's delta function a Gaussian's standard deviation of 1.2 meV, which is four spacings of the lower half of the modes. The modes have Bose–Einstein statistics, and the structure is frozen at every temperature. Anharmonicity, the long free paths of sound waves, any electrons' heat and a film's interfaces are left out.", "known_error": "It usually reads low, and it failed its check on films. For about 55 bulk oxide glasses at room temperature, it gave a median 0.8 of the measured value, and 0.65 to 1.1 for eight in ten. About a quarter of those were measured as diffusivities, which we multiplied by our own heat capacities. For 19 oxide and nitride films the median was 0.8 too, but that range was 0.5 to 1.6, and it predicted the changes between one laboratory's films no better than assuming none. In–Zn and In–Ga–Zn oxides read 0.45 to 0.75, and no oxide of Hf or Zr could be checked. Other temperatures are nearly unchecked, and the cold values can be much lower still, as Si₃N₄'s was at 100 K.", "at_300_k_w_per_m_k": 0.538, "along_x_y_and_z_at_300_k_w_per_m_k": [0.524, 0.498, 0.593], "by_temperature_w_per_m_k": {"100 K": 0.289, "150 K": 0.379, "200 K": 0.448, "250 K": 0.499, "300 K": 0.538, "400 K": 0.59, "500 K": 0.62, "600 K": 0.64}}, "dielectric_response": {"method": "Perturbation theory in r²SCAN+rVV10 by our DFT code, on a shifted 2×2×2 mesh, with the ions' part from the harmonic modes at Γ. One soft mode can dominate that part in a cell.", "known_error": "These weren't themselves checked against measurements. In 356 oxide cells both constants were a median 2% above those of a method in VASP, whose static constant erred by about 25% against measured oxides. That one was 1.6 to 1.8 times too high for five of nine films with much La or Zr, and only 0.4 to 0.6 of the four highest measured constants, those of Nb₂O₅, SrTa₂O₆, LaLuO₃ and a bismuth borate.", "electronic_dielectric_constant": 3.21, "static_dielectric_constant": 10.5, "mean_born_charges_e": {"Hf": 4.52, "O": -2.08, "Si": 3.42, "Sr": 2.64}}, "run_times": ["r²SCAN+rVV10 relaxation, perturbation theory with a field and Allen–Feldman sums in our DFT code (99 atoms): 696 s on 16 vCPUs (AMD EPYC)."]}